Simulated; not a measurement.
{"formula": "Ca6ZnAl", "space_group": "I4/mmm", "property": "plasma frequency and Fermi velocity", "method": {"name": "r²SCAN", "program": "The DFT code and BoltzTraP2 26.3.1", "known_error": "In our tests on 28 metals, its plasma frequencies missed the measured ones by 13% in the median and were mostly too high, most of all in the magnets Fe and FeSn, at 1.7 and 2.6 times the measured."}, "notes": ["BoltzTraP2 interpolated the bands from 1368 irreducible k-points. The sums over the Fermi surface are at 300 K, without spin–orbit coupling. The plasma frequency is Drude's, unscreened. All electrons are taken to have one mean free path λ, which isn't calculated. Correlations that make electrons heavier are left out."], "structure": {"cell": {"a": 5.343, "c": 18.981}, "sites": [["Ca", "4e", 0, 0, 0.2513], ["Ca", "8g", 0, 0.5, 0.0938], ["Zn", "2a", 0, 0, 0], ["Al", "2b", 0, 0, 0.5]], "relaxed_in": "r²SCAN", "starting_structure": "a calculated one from the Alexandria database"}, "values": {"plasma_frequency_eV": 3.39, "rms_fermi_velocity_1e5_m_per_s": 4.63, "resistivity_times_mean_free_path_1e-16_ohm_m2": 21.5, "lowest_plasma_frequency_eV": 2.89, "highest_plasma_frequency_eV": 4.2, "resistivity_times_mean_free_path_along_best_axis_1e-16_ohm_m2": 14.8, "resistivity_times_mean_free_path_along_worst_axis_1e-16_ohm_m2": 27.6}, "ground_state": {"method": "r²SCAN", "program": "dft", "energy_above_hull_meV_per_atom": 31, "magnetic_order": "none"}, "notes_on_the_results": {"notes": ["The plasma frequency is 2.89 eV in the ab plane and 4.20 along c, with a root mean square of 3.39. On their own k-mesh, these sums have 0.69 states per eV and atom at the Fermi level.", "The resistivity times λ is 27.6 × 10⁻¹⁶ Ω m² in the ab plane and 14.8 along c, with a harmonic mean of 21.5."]}, "run_times": {"this_property": ["r²SCAN single point with band energies (8 atoms, 243 k-points, bands at 38 k-points): 17 s on 4 vCPUs (AMD EPYC).", "r²SCAN single point with band energies, 8 runs (8 atoms, 243 k-points): from 9 s (bands at 87 k-points) to 26 s (bands at 1,368 k-points) on 16 vCPUs (AMD EPYC), summing to 1.8 min.", "BoltzTraP2, band interpolation and Boltzmann transport, 5 runs (8 atoms, 7 bands): from 4 s (38 irreducible k-points) to 18 s (1,368 irreducible k-points) on 4 vCPUs (AMD EPYC), summing to 39 s.", "Together these used 33 vCPU-minutes."]}}